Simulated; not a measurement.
{"molecule": "SiMe2(OEt)2", "what": "How diethoxydimethylsilane ionises, takes up an electron and breaks into ions, in the gas", "formula": "C6H16O2Si", "ligands": {"Me": "methyl", "OEt": "ethoxo"}, "about": "Each species is calculated as one molecule in vacuum, in its lowest form found. Molecules are chosen to fill series, and some have never been made.", "series": ["The ions of Si(OEt)2X2, in the gas", "The ions of SiMe2X2, in the gas", "The ions of SiMeₙ(OEt)2, in the gas", "The ions of SiMe₄₋ₙ(OEt)ₙ, in the gas", "The ions of SiMe2(OEt)ₙ, in the gas", "Ions by the loss of X from Si(OEt)2X2, in the gas", "Ions by the loss of Me from SiMe2X2, in the gas", "Ions by the loss of Me from SiMe₄₋ₙ(OEt)ₙ, in the gas", "Ions by the loss of Me from SiMe2(OEt)ₙ, in the gas", "Ions by the loss of OEt from Si(OEt)2X2, in the gas", "Ions by the loss of X from SiMe2X2, in the gas", "Ions by the loss of OEt from SiMeₙ(OEt)2, in the gas", "Ions by the loss of OEt from SiMe₄₋ₙ(OEt)ₙ, in the gas"], "method": {"program": "PySCF 2.15.1, with density fitting. Our own code converges most of its orbitals, by direct minimisation, moves the atoms, and does some of its sums in a faster order.", "structures": "Relaxed in ωB97X-D3(BJ) and def2-TZVP (def2-SVP on C and H past 12 atoms), with core potentials beyond Kr, and with diffuse s and p functions for an anion. Differences of its forces gave the harmonic vibrations. Hirshfeld's charges and spins rest on spherical, spin-restricted Hartree–Fock atoms in their ground configurations, with fractional fillings.", "search": "A neutral's shapes, conformers and spins were searched with the learned potential OrbMol-v2, and then with DFT. Each ion was relaxed in its likely spins, first in def2-SVP, from the neutral's structure, from forms that the potential proposed and, with up to 8 atoms, from stretched and bent ones. It's the lowest form that any start reached, even if its bonds changed. Other isomers weren't searched for, and may lie lower.", "energies": "Differences of single points on those structures, with all electrons and scalar relativity (X2C), in x2c-TZVPPall with diffuse s, p and d functions (on H, x2c-TZVPall with a diffuse s). Each electronic state is the lowest found in ωB97X-D3(BJ), and the other methods start from it. Open shells are unrestricted, and so is a singlet where that was found to lower it. The main method is ωB97M-V, whose VV10 term is added after convergence, and B2GP-PLYP is a double hybrid. Each species has the spin that is lowest in ωB97M-V, unless all three other functionals put another lower. PBE0, and r²SCAN more so, tend to spread a hole or an extra electron too widely, which makes such ions too stable. An anion counts only if it holds its electron, in ωB97M-V and at its own structure, since the energy of one that doesn't depends on the basis.", "CCSD(T)": "On BHandHLYP's determinant of the same state, in x2c-QZVPPall with diffuse s to f functions (on H, x2c-TZVPPall with diffuse s and p). The empty orbitals are cut to the natural ones with fillings over about 10⁻⁴, and MP2 adds the rest. The valence is correlated, with the outer core of groups 1 to 12 and the filled d shell of groups 13 and 14. It isn't extrapolated to a complete basis.", "shared_terms": "Every method's value includes the same spin–orbit shift, from two-component X2C with Boettger's screening, in a split-valence basis, with 30% exact and 70% non-collinear Slater exchange, whose spin part is scaled where a transition metal's spin would otherwise change. In tests that scaling itself lowered a state by up to 0.14 eV (2% of an ionisation energy), and which states had it isn't recorded. The shift can also miss much of a degenerate level's lowering, which matters most in small radicals of heavy metals. Adiabatic values and thresholds are for 0 K, with the same unscaled zero-point energies. Vertical ones have none. An affinity is positive where the anion lies below the neutral.", "neutrals_whose_search_was_refined_in_PBE0-D3(BJ)_in_dft": ["SiMe(OEt)2", "CH3", "SiMe2(OEt)", "OEt"]}, "checks_against_measurements": ["On 58 measured vertical ionisation energies of main-group molecules (all closed-shell, and mostly halides, hydrides and organics), ωB97M-V is off by a mean of 0.14 eV (1.3%), which passes the limit of 3% that was set beforehand, as do its trends. It had no case like this one, so this counts as unchecked.", "On 34 measured adiabatic ionisation energies of main-group molecules (mostly small hydrides, halides and alkyls, and none of Ga, In, Sn or Zn), ωB97M-V is off by a mean of 0.16 eV (1.6%), which passes the limit of 3% that was set beforehand, as do its trends. It had no case like this one, so this counts as unchecked.", "On 16 measured thresholds of dissociative ionisation (of halomethanes, three hydrides and three carbonyls), ωB97M-V is off by a mean of 0.25 eV (2.1%), which passes the limit of 3% that was set beforehand, as do its trends. It had no case like this one, so this counts as unchecked.", "Vertical affinities and the other thresholds have no check of their own."], "check_of_the_search": "120 of these molecules, of up to 25 atoms, were drawn at random and calculated again from other starts, with twice the search. Of 63 main-group ones, 59 kept their ionisation energies and adiabatic affinity within 0.05 eV (about 0.5% of an ionisation energy), and in 1 a value changed by over 0.2 eV or only one search found the ion. Of 57 with a transition metal, 54 kept their ionisation energies and adiabatic affinity within 0.05 eV (about 0.5% of an ionisation energy), and in none a value changed by over 0.2 eV or only one search found the ion.", "check_in_a_second_code": "Psi4 1.11 repeated ωB97M-V's single points for 56 small molecules drawn at random, from its own first guess and with no search for the electronic state. Of 99 adiabatic ionisation energies and affinities, 88 agree within 0.02 eV (about 0.2% of an ionisation energy, or 1% of an affinity), and 9 differ by over 0.1 eV. In 8 of those Psi4's total energies are the higher, as they would be if it stopped in a higher state. The median difference is 0.3 meV. ", "doubts": ["Some of these results are doubtful; see the notes after them."], "ionisation": {"vertical_ionisation_energy": {"eV": {"ωB97M-V": 9.9, "PBE0-D3(BJ)": 9.46, "r²SCAN-D4": 9.12, "B2GP-PLYP-D3(BJ)": 10.1}, "agreement": "They agree on its sign, and span 0.98 eV (10% of ωB97M-V's).", "no_value": {"CCSD(T)": "Its run crashed, or ran out of time or memory."}, "of_which_eV": {"spin–orbit": 0.0}}, "adiabatic_ionisation_energy": {"eV": {"ωB97M-V": 9.15, "PBE0-D3(BJ)": 8.95, "r²SCAN-D4": 8.77, "B2GP-PLYP-D3(BJ)": 9.09, "CCSD(T)": 9.23}, "agreement": "They agree on its sign, and span 0.46 eV (5% of ωB97M-V's).", "of_which_eV": {"zero-point": -0.06, "spin–orbit": 0.0}}, "the_ion's_relaxation_from_the_neutral's_structure_in_ωB97M-V_eV": -0.69, "the_orbital_that_is_emptied_in_ωB97M-V": {"percent_on": {"O 2p": 59, "C 2p": 24, "H 1s": 12}, "rms_radius_Å": 2.0, "without_that_electron_it_is_a": "doublet"}}, "attachment": {"notes": ["At the neutral's structure, SiMe2(OEt)2⁻ isn't bound in these calculations, so no vertical affinity is given.", "No form of SiMe2(OEt)2⁻ was found that holds its electron and lies less than 1 eV above SiMe2(OEt)2, in ωB97X-D3(BJ) and without zero-point energy."]}, "breaking": {"a_threshold_is": "The least energy that an electron has to bring, for two parts at rest in their lowest forms. An ion can appear later than that, since no barrier or rate of breaking is calculated, and attachment happens only at the molecule's resonances, which aren't calculated either. A negative threshold means that the step gives out energy. To break a bond into neutrals or an ion pair, an electron usually has to excite the molecule first, which can take several eV more than the energy given. Only the breaks that are listed were calculated, and another, such as one within a ligand or the loss of H2 or HX, may need less.", "breaks": [{"parts": [{"species": "SiMe(OEt)2", "name": "diethoxo(methyl)silicon", "spins": {"SiMe(OEt)2": "doublet", "SiMe(OEt)2⁺": "singlet", "SiMe(OEt)2⁻": "singlet"}, "in_ωB97M-V_eV": {"adiabatic ionisation energy": 5.62, "adiabatic electron affinity": 1.27}}, {"species": "CH3", "name": "methyl radical", "spins": {"CH3": "doublet", "CH3⁺": "singlet", "CH3⁻": "singlet"}, "in_ωB97M-V_eV": {"adiabatic ionisation energy": 9.74, "adiabatic electron affinity": 0.05}}], "thresholds": [{"bond dissociation energy at 0 K": "SiMe2(OEt)2 → SiMe(OEt)2 + CH3", "eV": {"ωB97M-V": 4.15, "PBE0-D3(BJ)": 3.9, "r²SCAN-D4": 3.73, "B2GP-PLYP-D3(BJ)": 3.97, "CCSD(T)": 4.07}, "agreement": "They agree on its sign, and span 0.42 eV (10% of ωB97M-V's).", "of_which_eV": {"zero-point": -0.23, "spin–orbit": 0.0}}, {"dissociative ionisation": "e⁻ + SiMe2(OEt)2 → SiMe(OEt)2⁺ + CH3 + 2 e⁻", "eV": {"ωB97M-V": 9.77, "PBE0-D3(BJ)": 9.72, "r²SCAN-D4": 9.59, "B2GP-PLYP-D3(BJ)": 9.65, "CCSD(T)": 9.83}, "agreement": "They agree on its sign, and span 0.24 eV (2% of ωB97M-V's).", "of_which_eV": {"zero-point": -0.18, "spin–orbit": 0.0}, "dissociation_energy_of_SiMe2(OEt)2⁺_into_these_in_ωB97M-V_eV": 0.62}, {"dissociative ionisation": "e⁻ + SiMe2(OEt)2 → SiMe(OEt)2 + CH3⁺ + 2 e⁻", "eV": {"ωB97M-V": 13.89, "PBE0-D3(BJ)": 13.89, "r²SCAN-D4": 13.88, "B2GP-PLYP-D3(BJ)": 13.74, "CCSD(T)": 13.88}, "agreement": "They agree on its sign, and span 0.15 eV (1% of ωB97M-V's).", "of_which_eV": {"zero-point": -0.19, "spin–orbit": 0.0}, "dissociation_energy_of_SiMe2(OEt)2⁺_into_these_in_ωB97M-V_eV": 4.74}, {"dissociative attachment": "e⁻ + SiMe2(OEt)2 → SiMe(OEt)2⁻ + CH3", "eV": {"ωB97M-V": 2.88, "PBE0-D3(BJ)": 2.87, "r²SCAN-D4": 2.75, "B2GP-PLYP-D3(BJ)": 2.91, "CCSD(T)": 2.86}, "agreement": "They agree on its sign, and span 0.16 eV (6% of ωB97M-V's).", "of_which_eV": {"zero-point": -0.29, "spin–orbit": 0.0}}, {"dissociative attachment": "e⁻ + SiMe2(OEt)2 → SiMe(OEt)2 + CH3⁻", "eV": {"ωB97M-V": 4.1, "PBE0-D3(BJ)": 3.97, "r²SCAN-D4": 3.86, "B2GP-PLYP-D3(BJ)": 4.02, "CCSD(T)": 4.02}, "agreement": "They agree on its sign, and span 0.24 eV (6% of ωB97M-V's).", "of_which_eV": {"zero-point": -0.26, "spin–orbit": 0.0}}, {"ion pair": "e⁻ + SiMe2(OEt)2 → SiMe(OEt)2⁺ + CH3⁻ + e⁻", "eV": {"ωB97M-V": 9.72, "PBE0-D3(BJ)": 9.79, "r²SCAN-D4": 9.72, "B2GP-PLYP-D3(BJ)": 9.7, "CCSD(T)": 9.77}, "agreement": "They agree on its sign, and span 0.09 eV (1% of ωB97M-V's).", "of_which_eV": {"zero-point": -0.21, "spin–orbit": 0.0}}]}, {"parts": [{"species": "SiMe2(OEt)", "name": "ethoxodimethylsilicon", "spins": {"SiMe2(OEt)": "doublet", "SiMe2(OEt)⁺": "singlet", "SiMe2(OEt)⁻": "singlet"}, "in_ωB97M-V_eV": {"adiabatic ionisation energy": 5.75, "adiabatic electron affinity": 1.04}}, {"species": "OEt", "name": "ethoxyl radical", "spins": {"OEt": "doublet", "OEt⁺": "singlet", "OEt⁻": "singlet"}, "in_ωB97M-V_eV": {"adiabatic ionisation energy, to OEt⁺ (rearranged)": 6.28, "adiabatic electron affinity": 1.55}, "notes": ["OEt⁺ has 1 stretched or broken C–H bond (1.89 Å) and 1 new O–H contact at a bonding distance (0.98 Å).", "In the search's def2-SVP, the lowest form with the neutral's bonds is a triplet 3.9 eV higher, which may not be a minimum."]}], "thresholds": [{"bond dissociation energy at 0 K": "SiMe2(OEt)2 → SiMe2(OEt) + OEt", "eV": {"ωB97M-V": 5.2, "PBE0-D3(BJ)": 4.85, "r²SCAN-D4": 4.81, "B2GP-PLYP-D3(BJ)": 5.16, "CCSD(T)": 5.27}, "agreement": "They agree on its sign, and span 0.46 eV (9% of ωB97M-V's).", "of_which_eV": {"zero-point": -0.23, "spin–orbit": 0.0}}, {"dissociative ionisation": "e⁻ + SiMe2(OEt)2 → SiMe2(OEt)⁺ + OEt + 2 e⁻", "eV": {"ωB97M-V": 10.95, "PBE0-D3(BJ)": 10.79, "r²SCAN-D4": 10.8, "B2GP-PLYP-D3(BJ)": 10.99, "CCSD(T)": 11.18}, "agreement": "They agree on its sign, and span 0.39 eV (4% of ωB97M-V's).", "of_which_eV": {"zero-point": -0.21, "spin–orbit": 0.0}, "dissociation_energy_of_SiMe2(OEt)2⁺_into_these_in_ωB97M-V_eV": 1.8}, {"dissociative ionisation": "e⁻ + SiMe2(OEt)2 → SiMe2(OEt) + OEt⁺ (rearranged) + 2 e⁻", "eV": {"ωB97M-V": 11.48, "PBE0-D3(BJ)": 11.26, "r²SCAN-D4": 11.26, "B2GP-PLYP-D3(BJ)": 11.45, "CCSD(T)": 11.58}, "agreement": "They agree on its sign, and span 0.32 eV (3% of ωB97M-V's).", "of_which_eV": {"zero-point": -0.11, "spin–orbit": 0.0}, "dissociation_energy_of_SiMe2(OEt)2⁺_into_these_in_ωB97M-V_eV": 2.33}, {"dissociative attachment": "e⁻ + SiMe2(OEt)2 → SiMe2(OEt)⁻ + OEt", "eV": {"ωB97M-V": 4.16, "PBE0-D3(BJ)": 4.02, "r²SCAN-D4": 4.02, "B2GP-PLYP-D3(BJ)": 4.29, "CCSD(T)": 4.25}, "agreement": "They agree on its sign, and span 0.27 eV (6% of ωB97M-V's).", "of_which_eV": {"zero-point": -0.29, "spin–orbit": 0.0}}, {"dissociative attachment": "e⁻ + SiMe2(OEt)2 → SiMe2(OEt) + OEt⁻", "eV": {"ωB97M-V": 3.65, "PBE0-D3(BJ)": 3.39, "r²SCAN-D4": 3.32, "B2GP-PLYP-D3(BJ)": 3.55, "CCSD(T)": 3.61}, "agreement": "They agree on its sign, and span 0.33 eV (9% of ωB97M-V's).", "of_which_eV": {"zero-point": -0.22, "spin–orbit": 0.0}}, {"ion pair": "e⁻ + SiMe2(OEt)2 → SiMe2(OEt)⁺ + OEt⁻ + e⁻", "eV": {"ωB97M-V": 9.4, "PBE0-D3(BJ)": 9.33, "r²SCAN-D4": 9.31, "B2GP-PLYP-D3(BJ)": 9.39, "CCSD(T)": 9.52}, "agreement": "They agree on its sign, and span 0.21 eV (2% of ωB97M-V's).", "of_which_eV": {"zero-point": -0.2, "spin–orbit": 0.0}}]}], "notes": ["In ωB97M-V the lowest dissociative ionisation here is e⁻ + SiMe2(OEt)2 → SiMe(OEt)2⁺ + CH3 + 2 e⁻, at 9.77 eV. It's the lowest in the other methods too.", "In ωB97M-V the lowest dissociative attachment here is e⁻ + SiMe2(OEt)2 → SiMe(OEt)2⁻ + CH3, at 2.88 eV. It's the lowest in the other methods too."]}, "structures": [{"species": "SiMe2(OEt)2", "spin": "singlet", "starts_relaxed": {"by the learned potential": 32, "by DFT": 2}, "in_ωB97X-D3(BJ)": {"parts": [{"part": "Si", "count": 1, "Hirshfeld_charge_e": 0.47}, {"part": "Me", "count": 2, "distances_Å": {"Si–C": 1.858}, "Hirshfeld_charge_e": -0.08}, {"part": "OEt", "count": 2, "distances_Å": {"Si–O": 1.649}, "Hirshfeld_charge_e": -0.15}], "angles_degrees": {"C–Si–C": [114], "C–Si–O": [105, 111, 112], "O–Si–O": [111]}, "zero_point_energy_eV": 5.931, "atoms_Å": "Si 0.000 0.000 0.000; C -1.166 1.244 -0.740; H -1.327 2.093 -0.057; H -0.753 1.634 -1.683; H -2.144 0.793 -0.970; C 1.714 0.662 0.278; H 2.182 0.960 -0.674; H 1.687 1.542 0.940; H 2.355 -0.095 0.756; C -2.021 -2.413 1.469; C -1.823 -0.937 1.783; O -0.505 -0.499 1.489; H -1.901 -2.604 0.391; H -1.285 -3.023 2.015; H -3.031 -2.738 1.769; H -2.563 -0.328 1.230; H -1.994 -0.751 2.856; C 0.408 -3.508 -1.811; C 0.852 -2.392 -0.883; O 0.018 -1.256 -1.073; H 1.057 -4.391 -1.693; H 0.455 -3.178 -2.860; H -0.629 -3.805 -1.591; H 1.903 -2.119 -1.090; H 0.803 -2.728 0.169"}}, {"species": "SiMe2(OEt)2⁺", "spin": "doublet", "⟨S²⟩_in_ωB97M-V": 0.76, "starts_relaxed": {"by the learned potential": 36, "by DFT": 3}, "in_ωB97X-D3(BJ)": {"parts": [{"part": "Si", "count": 1, "Hirshfeld_charge_e": 0.58, "Hirshfeld_spin": 0.11}, {"part": "Me", "count": 1, "distances_Å": {"Si–C": 1.841}, "Hirshfeld_charge_e": 0.08, "Hirshfeld_spin": 0.09}, {"part": "Me", "count": 1, "distances_Å": {"Si–C": 2.15}, "Hirshfeld_charge_e": 0.28, "Hirshfeld_spin": 0.61}, {"part": "OEt", "count": 2, "distances_Å": {"Si–O": 1.593}, "Hirshfeld_charge_e": 0.02, "Hirshfeld_spin": 0.08}], "angles_degrees": {"C–Si–C": [100], "C–Si–O": [100, 101, 115, 120], "O–Si–O": [115]}, "zero_point_energy_eV": 5.872, "atoms_Å": "Si 0.000 0.000 0.000; C 0.511 -1.649 0.639; H 1.562 -1.623 0.961; H -0.122 -1.866 1.517; H 0.370 -2.441 -0.109; C 1.293 0.144 -1.712; H 2.270 0.092 -1.216; H 0.975 -0.738 -2.280; H 0.987 1.122 -2.101; C -2.507 -0.250 -2.805; C -2.277 -0.736 -1.390; O -1.430 0.197 -0.675; H -2.958 0.753 -2.802; H -3.194 -0.936 -3.322; H -1.567 -0.214 -3.377; H -3.219 -0.786 -0.823; H -1.815 -1.737 -1.371; C 0.150 3.391 -0.262; C -0.032 2.576 1.002; O 0.511 1.238 0.853; H 1.212 3.449 -0.547; H -0.436 2.973 -1.096; H -0.208 4.417 -0.089; H -1.094 2.485 1.275; H 0.515 3.015 1.848"}}], "notes_on_the_results": {"doubts": ["OEt keeps 1 imaginary mode, of up to 64i cm⁻¹, which pushing the atoms that way didn't remove."]}, "run_times": ["search over shapes, conformers and spins, with the learned potential OrbMol-v2 (25 atoms): 99 s on 4 vCPUs (AMD EPYC).", "ωB97X-D3(BJ) relaxations of a neutral species, with its vibrations, and its single points in four functionals and with spin–orbit coupling, and its ions at that structure, its Hartree–Fock orbitals and its dipole in small fields, in PySCF, 3 runs (17 to 25 atoms): 590 to 1,688 s each on 8 vCPUs (AMD EPYC).", "CCSD(T) in a quadruple-zeta basis, in PySCF, 8 runs (21 to 25 atoms): 626 to 15,810 s each on 32 vCPUs (AMD EPYC, Intel Xeon).", "CCSD(T) in a quadruple-zeta basis, in PySCF, with no result as it ran out of memory: 10,030 s on 32 vCPUs (AMD EPYC).", "CCSD(T) in a quadruple-zeta basis, in PySCF, with no result as it passed its time limit: 21,604 s on 60 vCPUs (Intel Xeon).", "search over the ions' shapes, conformers and spins, with the learned potential OrbMol-v2, 5 runs (4 to 25 atoms): 24 to 187 s each on 4 vCPUs (AMD EPYC, Intel Xeon).", "ωB97X-D3(BJ) relaxations of a cation, with its vibrations, and its single points in four functionals and with spin–orbit coupling, in PySCF, 3 runs (17 to 25 atoms): 599 to 2,995 s each on 8 vCPUs (AMD EPYC, Intel Xeon).", "ωB97X-D3(BJ) relaxations of an anion, in PySCF (25 atoms): 1,354 s on 8 vCPUs (AMD EPYC).", "ωB97X-D3(BJ) relaxations of an anion, with its vibrations, and its single points in four functionals and with spin–orbit coupling, in PySCF, 2 runs (17 to 21 atoms): 347 to 1,222 s each on 8 vCPUs (AMD EPYC, Intel Xeon).", "ωB97X-D3(BJ) relaxations of a neutral species, with its vibrations, and its single points in four functionals and with spin–orbit coupling, and its ions at that structure, its Hartree–Fock orbitals and its dipole in small fields, in PySCF, 2 runs (4 to 8 atoms): 35 to 363 s each on 4 vCPUs (AMD EPYC).", "CCSD(T) in a quadruple-zeta basis, in PySCF, 6 runs (4 to 8 atoms): 9 to 244 s each on 4 vCPUs (AMD EPYC).", "ωB97X-D3(BJ) relaxations of a cation, with its vibrations, and its single points in four functionals and with spin–orbit coupling, in PySCF, 2 runs (4 to 8 atoms): 17 to 271 s each on 4 vCPUs (AMD EPYC).", "ωB97X-D3(BJ) relaxations of an anion, with its vibrations, and its single points in four functionals and with spin–orbit coupling, in PySCF, 2 runs (4 to 8 atoms): 29 to 289 s each on 4 vCPUs (AMD EPYC).", "CCSD(T) in a quadruple-zeta basis, in PySCF, 6 runs (17 atoms): 268 to 1,914 s each on 16 vCPUs (AMD EPYC, Intel Xeon)."]}